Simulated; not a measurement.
{"formula": "BaMgAu4In2", "space_group": "R-3m", "property": "relaxed structure and formation energy", "method": {"name": "r²SCAN", "program": "dft", "known_error": "On alloys and other crystals with few anions or none in our tests, it missed measured formation enthalpies by 0.05 eV per atom and volumes by 1.5% on average. Its competing phases and elements may have used any of our builds. Put on one zero, their energies agreed within 0.13 meV per atom in nine of ten, but about one magnetic run in fifty ended in another state."}, "notes": ["A learned potential took the relaxation's first steps, and DFT finished it. No distortion of lower symmetry was looked for, except any that an order of spins or orbitals brings, so the crystal may be unstable against one.", "The values with spin–orbit coupling rest on a further run, with no atom moved. All the others leave it out.", "The hull is built from a list of measured and predicted phases of these elements, in the same method. Most of those were relaxed by a learned potential and then loosely by DFT, which in a few left the potential's cell as it was.", "In our tests the cohesive energies of 22 transition metals missed by 0.4 eV per atom on average, and a compound carries its elements' errors in proportion.", "The states at the Fermi level are averaged over about 0.1 eV.", "A label such as Au1 counts that element's sites, in the structure's order.", "The formation energy is relative to bcc Ba, hcp Mg, fcc Au and tetragonal In.", "Our list of phases has no other structure of this formula, so none was compared."], "values": {"formation_energy_eV_per_atom": -0.543, "energy_above_hull_meV_per_atom": 61, "cohesive_energy_eV_per_atom": 3.32, "band_gap_eV": 0.0, "states_at_fermi_level_per_eV_per_atom": 0.44, "unenhanced_sommerfeld_coefficient_mJ_per_K2_per_mol_of_atoms": 1.04, "density_g_per_cm3": 10.52, "volume_Å3_per_atom": 23.26, "magnetic_order": "none", "formation_energy_with_spin_orbit_eV_per_atom": -0.542, "band_gap_with_spin_orbit_eV": 0.0, "states_at_fermi_level_with_spin_orbit_per_eV_per_atom": 0.45, "dimensions_of_bonding": 3, "is_polar": false, "nearest_neighbours_Å": {"Au–In": 2.79, "Mg–Au": 2.81, "Ba–Au": 3.42}, "neighbours": {"Ba": "6 Au at 3.42 Å and 6 In at 3.87 Å", "Mg": "8 Au at 2.81 Å [cube]", "Au1": "3 Mg at 2.81 Å, 4 In (1 at 2.89 and 3 at 3.03 Å) and 6 Au (3 at 3.11 and 3 at 3.39 Å)", "Au2": "3 In at 2.79 Å, 1 Mg at 2.81 Å, 3 Au at 3.39 Å and 3 Ba at 3.42 Å", "In": "7 Au (3 at 2.79, 1 at 2.89 and 3 at 3.03 Å), 3 Mg at 3.44 Å and 3 Ba at 3.87 Å"}, "lowest_mixture_of_other_formulas": [{"formula": "BaAu3In3", "space_group": "Pmmn", "share_of_atoms": 0.583, "formation_energy_eV_per_atom": -0.584, "structure_is_by_analogy": true}, {"formula": "Mg2Au3", "space_group": "I4/mmm", "share_of_atoms": 0.208, "formation_energy_eV_per_atom": -0.533, "structure_is_from": "Alexandria"}, {"formula": "BaAu2", "space_group": "P6/mmm", "share_of_atoms": 0.125, "formation_energy_eV_per_atom": -0.816, "structure_is_from": "the Materials Project"}, {"formula": "MgAu", "space_group": "Pm-3m", "share_of_atoms": 0.083, "formation_energy_eV_per_atom": -0.61, "structure_is_from": "the Materials Project"}], "energy_above_that_mixture_meV_per_atom": 61}, "structure": {"cell": {"a": 4.687, "c": 29.342}, "sites": [["Ba", "3a", 0, 0, 0], ["Mg", "3b", 0, 0, 0.5], ["Au", "6c", 0, 0, 0.1407], ["Au", "6c", 0, 0, 0.4043], ["In", "6c", 0, 0, 0.2393]], "relaxed_in": "r²SCAN", "before_relaxation": {"source": "a calculated one from the Alexandria database", "space_group": "R-3m", "cell": {"a": 4.78, "c": 28.84}, "sites": [["Ba", "3a", 0, 0, 0], ["Mg", "3b", 0, 0, 0.5], ["Au", "6c", 0, 0, 0.1387], ["Au", "6c", 0, 0, 0.4034], ["In", "6c", 0, 0, 0.24]]}}, "notes_on_the_results": {"notes": ["No lower state came from starting with parallel spins."]}, "run_times": {"relaxation_and_ground_state": ["The learned potential PET-MAD, first guess at the structure, which DFT may not use (8 atoms): 11 s on 4 vCPUs (AMD EPYC).", "r²SCAN single point, 5 runs (8 atoms): from 9 s (50 k-points, spin-polarised) to 19 s (578 k-points) on 4 vCPUs (AMD EPYC), summing to 69 s.", "r²SCAN relaxation, 2 runs (8 atoms, 5 steps): 11 s (256 k-points) and 14 s (578 k-points) on 16 vCPUs (AMD EPYC).", "r²SCAN single point with band energies (8 atoms, 338 k-points, bands at 154 k-points): 9 s on 16 vCPUs (AMD EPYC).", "r²SCAN single point with density of states (8 atoms, 100 k-points, 800-point k-mesh for the density of states): 18 s on 4 vCPUs (AMD EPYC).", "r²SCAN+SOC single point with density of states (8 atoms, 100 k-points, 800-point k-mesh for the density of states): 21 s on 16 vCPUs (AMD EPYC).", "Together these used 21 vCPU-minutes."]}}